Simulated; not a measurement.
{"formula": "HfRu4Al3", "space_group": "Pmmm", "property": "relaxed structure and formation energy", "method": {"name": "r²SCAN", "program": "dft", "known_error": "On alloys and other crystals with few anions or none in our tests, it missed measured formation enthalpies by 0.05 eV per atom and volumes by 1.5% on average. Its competing phases and elements may have used any of our builds. Put on one zero, their energies agreed within 0.13 meV per atom in nine of ten, but about one magnetic run in fifty ended in another state."}, "notes": ["A learned potential took the relaxation's first steps, and DFT finished it. No distortion of lower symmetry was looked for, except any that an order of spins or orbitals brings, so the crystal may be unstable against one.", "The values with spin–orbit coupling rest on a further run, with no atom moved. All the others leave it out.", "The hull is built from a list of measured and predicted phases of these elements, in the same method. Most of those were relaxed by a learned potential and then loosely by DFT, which in a few left the potential's cell as it was.", "In our tests the cohesive energies of 22 transition metals missed by 0.4 eV per atom on average, and a compound carries its elements' errors in proportion.", "The states at the Fermi level are averaged over about 0.1 eV.", "A label such as Ru1 counts that element's sites, in the structure's order.", "The formation energy is relative to hcp Hf, hcp Ru and fcc Al.", "Our list of phases has no other structure of this formula, so none was compared."], "structure": {"cell": {"a": 3.094, "b": 4.296, "c": 8.553}, "sites": [["Hf", "1a", 0, 0, 0], ["Ru", "1f", 0.5, 0.5, 0], ["Ru", "1h", 0.5, 0.5, 0.5], ["Ru", "2s", 0.5, 0, 0.2601], ["Al", "1c", 0, 0, 0.5], ["Al", "2r", 0, 0.5, 0.256]], "relaxed_in": "r²SCAN", "before_relaxation": {"source": "a calculated one from the Alexandria database", "space_group": "Pmmm", "cell": {"a": 3.121, "b": 4.319, "c": 8.602}, "sites": [["Hf", "1a", 0, 0, 0], ["Ru", "1f", 0.5, 0.5, 0], ["Ru", "1h", 0.5, 0.5, 0.5], ["Ru", "2s", 0.5, 0, 0.2602], ["Al", "1c", 0, 0, 0.5], ["Al", "2r", 0, 0.5, 0.2552]]}}, "values": {"formation_energy_eV_per_atom": -0.742, "energy_above_hull_meV_per_atom": 18, "cohesive_energy_eV_per_atom": 6.03, "band_gap_eV": 0.0, "states_at_fermi_level_per_eV_per_atom": 0.73, "unenhanced_sommerfeld_coefficient_mJ_per_K2_per_mol_of_atoms": 1.72, "density_g_per_cm3": 9.69, "volume_Å3_per_atom": 14.21, "magnetic_order": "none", "formation_energy_with_spin_orbit_eV_per_atom": -0.743, "band_gap_with_spin_orbit_eV": 0.0, "states_at_fermi_level_with_spin_orbit_per_eV_per_atom": 0.74, "dimensions_of_bonding": 3, "is_polar": false, "nearest_neighbours_Å": {"Ru–Al": 2.57, "Hf–Ru": 2.65}, "neighbours": {"Hf": "8 Ru (4 at 2.65 and 4 at 2.71 Å), 4 Al at 3.07 Å and 2 Hf at 3.09 Å", "Ru1": "4 Hf at 2.65 Å, 4 Al at 2.68 Å and 6 Ru at 3.09 Å", "Ru2": "8 Al (4 at 2.60 and 4 at 2.65 Å) and 6 Ru (4 at 2.97 and 2 at 3.09 Å)", "Ru3": "6 Al (2 at 2.57 and 4 at 2.65 Å), 2 Hf at 2.71 Å and 6 Ru (2 at 2.97 and 4 at 3.09 Å)", "Al1": "8 Ru (4 at 2.57 and 4 at 2.65 Å) and 4 Al at 2.99 Å", "Al2": "8 Ru (2 at 2.60, 4 at 2.65 and 2 at 2.68 Å), 4 Al (2 at 2.99 and 2 at 3.09 Å) and 2 Hf at 3.07 Å"}, "lowest_mixture_of_other_formulas": [{"formula": "HfRu6Al5", "space_group": "Immm", "share_of_atoms": 0.875, "formation_energy_eV_per_atom": -0.744, "structure_is_from": "Alexandria"}, {"formula": "Hf5Ru6Al", "space_group": "Immm", "share_of_atoms": 0.125, "formation_energy_eV_per_atom": -0.861, "structure_is_from": "Alexandria"}], "energy_above_that_mixture_meV_per_atom": 18}, "notes_on_the_results": {"notes": ["No lower state came from starting with parallel or opposed spins. The first, coarse run had moments, which died in the relaxation."]}, "run_times": {"relaxation_and_ground_state": ["The learned potential PET-MAD, first guess at the structure, which DFT may not use (8 atoms): 14 s on 4 vCPUs (Intel Xeon).", "r²SCAN single point, 10 runs: from 6 s (8 atoms, 256 k-points, light settings) to 33 s (16 atoms, 128 k-points, spin-polarised, light settings) on 4 vCPUs (AMD EPYC), summing to 3.0 min.", "r²SCAN single point, 2 runs (16 atoms, 144 k-points, spin-polarised, light settings): 5 to 12 s each on 16 vCPUs (AMD EPYC).", "r²SCAN relaxation, 2 runs (8 atoms, 324 k-points, spin-polarised, 5 steps): 14 s each on 16 vCPUs (AMD EPYC).", "r²SCAN single point with band energies (8 atoms, 420 k-points, bands at 345 k-points): 8 s on 16 vCPUs (AMD EPYC).", "r²SCAN single point with density of states (8 atoms, 216 k-points, 1,728-point k-mesh for the density of states): 6 s on 16 vCPUs (AMD EPYC).", "r²SCAN+SOC single point with density of states (8 atoms, 216 k-points, 1,728-point k-mesh for the density of states): 26 s on 16 vCPUs (AMD EPYC).", "Together these used 35 vCPU-minutes."]}}